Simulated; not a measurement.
{"property": "capture of carriers at a defect's level", "host": "wurtzite GaN", "formula": "GaN", "space_group": "P6_3mc", "defect": "Mg on a site of Ga next to a vacancy of Ga", "symbol": "Mg_Ga–v_Ga", "level": "(+2/+1)", "series": ["Capture at the levels of Mg_Ga–v_Ga in wurtzite GaN", "Capture at the (+2/+1) level of Mg_Ga in wurtzite GaN, alone and with a neighbouring defect", "Capture at the (+2/+1) level of v_Ga in wurtzite GaN, alone and with a neighbouring defect"], "method": "Every value is calculated by DFT, and not measured, in our plane-wave PAW DFT code. Each is under its method's name: the screened hybrid HSE06; DD-r²SCAN, which is r²SCAN with a share of 1/ε∞ = 0.184 of unscreened exact exchange; the middle-range hybrid HISS; or plain r²SCAN, whose gap is too narrow. The cell has 156 sites, on r²SCAN's lattice, with one mean-value k-point and smooth cutoffs centred on 480 eV (HSE06 and HISS) and 510 eV (DD-r²SCAN and r²SCAN). Each charge's start came from a search of many sites, shapes and spins in r²SCAN and HSE06, on an earlier build. HSE06 relaxed those starts. To find two states that a downhill path joins, one charge's structure is then given the other charge and relaxed. Each method relaxed both states at those spins, and followed each along the line through the minima, with closed shells kept unpolarised. Lower electronic states were searched for at both minima's structures, and not at the other points. The points take a looser SCF tolerance than the default, which moved a test's energy by under 0.2 meV. Where the carrier leaves its orbital on the defect, the difference of the two curves is extended as a straight line. Levels have Kumagai and Oba's correction (Phys. Rev. B 89, 195205), and count from that method's own band edges. The ions beyond the cell are added, as a second vibration that a point charge displaces, to the relaxation energies, Huang–Rhys factors, light, barriers and cross-sections. Cross-sections follow Alkauskas, Yan and Van de Walle (Phys. Rev. B 90, 075202), on each method's anharmonic curves. All take HSE06's electron–phonon coupling with the bands within 26 meV of the edge, uncorrected for the cell's charge, and a point charge's Sommerfeld factor at HSE06's harmonic mean mass. That analysis is by our own code. There is no spin–orbit coupling, dispersion term, vibrational entropy or narrowing of the gap by vibrations.", "lab_check": {"result": "This kind missed most of the marks that were set before it was compared with measurements. Only its levels passed. The figures are HSE06's, mostly for Si, Ge and GaN, and no gate oxide or silicon nitride was checked.", "levels": "Passed in HSE06 and DD-r²SCAN, and missed in the other two. 55 of 57 were found, and missed by 0.13 eV on average (10% of the gap), and by up to 0.67. DD-r²SCAN's missed by 0.13, HISS's by 0.18 and r²SCAN's by 0.28. Differences within a host missed by 0.14 eV, which is 90% of their mean size, though those over 0.2 eV had the right sign in 93% of pairs. The only three in oxides (Ga₂O₃ and ZnO) were all about 0.4 eV too shallow (34 to 71% of their depth). HSE06's gaps of GaN and AlN are 8% too narrow, and the other hybrids' 5 to 16% too wide. Oxides' gaps may be further off.", "relaxation_energies": "Missed. 20 were too large by 0.17 eV on average (53% of the measured mean), as an offset and not a factor, and the other hybrids' were larger still. In GaN about 0.07 eV of that comes from how the measured ones are defined. Changes within a host were good to 28%, and those over 0.1 eV had the right sign in 96% of pairs. Ten phonon energies were 37% too low, largely as they leave out the ions beyond the cell.", "light": "Missed. All 16 energies were too low, by 0.45 eV on average (17%; DD-r²SCAN's missed by 12% and HISS's by 11%) and by up to 1.3 in ZnO, though changes over 0.2 eV within a host all had the right sign. Ten widths in GaN were within 11% on average, but their order was unreliable.", "cross_sections": "Missed badly. 30 of 44 got a value. The 16 that release under three times their relaxation energy were off by a median factor of 10, and by up to 10⁵. The other 14 were off by a median factor of about 6,000, and by up to 10¹⁰ or more, nearly all too low, as were all 7 at attractive centres.", "barriers": "Missed. The cross-sections' own had a value for only 11, which missed by 0.02 eV on average, or as much as their size. Of the 16 classical barriers on the curves, 8 were under 0.1 eV, and the rest were 0.12 to 2.3 eV. So a high barrier or a small cross-section here doesn't show that the real capture is slow."}, "known_error": "A random sample, of 69 levels of 25 defects, was repeated in HSE06 in a cell about twice as large, at one k-point. In gaps over 2 eV the levels moved by 0.3% of the gap on average, the relaxation energies by 1.5% of their mean and the barriers by 5% of theirs. In narrower gaps those were 1.3%, 7% and 27%, the last mostly in a few cases. Cross-sections typically moved under twofold, but at worst by over 10⁵ (in Ge). By the later, fuller set of those repeats, about one in nine distances between the minima, and one in seven Huang–Rhys factors, moved by 10% or more. Searching 26 crossings in all coordinates changed their barriers by about 20% of their mean, and lowered 5 by over 0.1 eV. In a small cell, VASP's HSE06 repeated 172 sums of the two relaxation energies to 0.3% of their mean in the wider gaps, and to 0.5% in the narrower. In one more it ended in another electronic state, and was 55% higher. A barrier that rests on an extended curve is rough. Searching 61 defects again, with three times the random moves, found a lower state at 7 of their 183 stable charges (4%).", "definitions": "Q is the mass-weighted distance along the straight line from the higher charge's minimum (x = 0) to the lower's (x = 1). A charge's relaxation energy is its energy at the other's structure above its own minimum. Its phonon energy is from the cell's curvature along Q about that minimum, and its Huang–Rhys factor counts the phonons in its relaxation. A barrier on the curves is the least classical energy at which the two states meet, with the carrier at its band's edge. Tunnelling or a crossing off the line can make a real activation energy far lower, and a repulsive centre's field adds to it. Marcus's is (released − λ)²/4λ, for the mean relaxation energy λ, where the two are within twofold. A capture is inverted if it releases more than the final charge's relaxation energy. Light's energies are vertical ones, between the level and that band's edge. They're given where they lie in the gap and both charges keep the carrier on the defect, and don't show that it glows. A width is at half height, for a Gaussian. It takes one vibration along the line for all those in the cell, and so is narrower than they would give wherever soft and stiff ones both take part. A cross-section is for direct capture by many phonons alone, into one final structure, and is the coefficient over √(3kT/m), with the density-of-states mass. It leaves out capture through excited or hydrogen-like states, other vibrations, Auger capture and light, so a real one can be far larger. The carrier is taken to be in its band, though many oxides trap holes by themselves. A host's atom between the sites, with an empty site beside it, has sometimes just swung aside by about 1 Å, with its bonds whole. A small v is a vacancy.", "notes_with_values_in_HSE06_unless_they_name_another_method": ["Some of these results are doubtful; see the notes after them."], "band_gap_eV": {"HSE06": 3.21, "DD-r²SCAN": 3.69, "HISS": 4.06, "r²SCAN": 2.36}, "level_above_valence_band_eV": {"HSE06": 0.48, "DD-r²SCAN": 0.79, "HISS": 0.98, "r²SCAN": -0.05}, "distance_between_the_minima_u½Å": {"HSE06": 2.03, "DD-r²SCAN": 2.01, "HISS": 1.99, "r²SCAN": 1.79}, "longest_move_of_an_atom_Å": {"HSE06": 0.21, "DD-r²SCAN": 0.2, "HISS": 0.18, "r²SCAN": 0.19}, "part_of_each_relaxation_energy_from_ions_beyond_the_cell_eV": 0.14, "states": [{"charge": 2, "net_spin_μB": 2, "structure_in_HSE06": "One N lies between the sites, with 1 N at 1.24 Å and 2 Ga at 2.12 Å. One N lies between the sites, with 1 N at 1.24 Å and 2 Ga at 2.11 Å. One Mg lies on a 4-fold site of Ga, with 3 N at 1.97 to 1.99 Å. A 4-fold site of Ga is empty, 1.67 Å from the N, 1.66 Å from the N and 3.33 Å from the Mg. A 4-fold site of N is empty, 1.04 Å from the N, 2.23 Å from the N and 2.14 Å from the Mg. A 4-fold site of N is empty, 2.27 Å from the N, 1.08 Å from the N and 5.08 Å from the Mg.", "relaxation_is_a_rough_one_from_an_extended_curve_in": "HSE06 and r²SCAN", "relaxation_energy_eV": {"HSE06": 0.68, "DD-r²SCAN": 0.71, "HISS": 0.76, "r²SCAN": 0.48}, "phonon_energy_meV": {"HSE06": 34, "DD-r²SCAN": 34, "HISS": 36, "r²SCAN": 32}, "Huang_Rhys_factor": {"HSE06": 18.0, "DD-r²SCAN": 18.0, "HISS": 19.0, "r²SCAN": 12.0}}, {"charge": 1, "net_spin_μB": 1, "structure_in_HSE06": "One N lies between the sites, with 1 N at 1.23 Å and 2 Ga at 2.10 to 2.11 Å. One N lies between the sites, with 1 N at 1.23 Å and 2 Ga at 2.09 to 2.11 Å. One Mg lies on a 4-fold site of Ga, with 3 N at 1.98 to 1.99 Å. A 4-fold site of Ga is empty, 1.70 Å from the N, 1.69 Å from the N and 3.30 Å from the Mg. A 4-fold site of N is empty, 1.06 Å from the N, 2.23 Å from the N and 2.11 Å from the Mg. A 4-fold site of N is empty, 2.28 Å from the N, 1.10 Å from the N and 5.05 Å from the Mg.", "relaxation_energy_eV": {"HSE06": 0.62, "DD-r²SCAN": 0.68, "HISS": 0.77, "r²SCAN": 0.45}, "phonon_energy_meV": {"HSE06": 33, "DD-r²SCAN": 34, "HISS": 37, "r²SCAN": 30}, "Huang_Rhys_factor": {"HSE06": 16.0, "DD-r²SCAN": 17.0, "HISS": 19.0, "r²SCAN": 12.0}}], "electron_capture": {"reaction": "Mg_Ga–v_Ga(+2) + e⁻ → Mg_Ga–v_Ga(+1)", "centre": "attractive", "energy_released_eV": {"HSE06": 2.73, "DD-r²SCAN": 2.9, "HISS": 3.08, "r²SCAN": 2.42}, "barrier_rests_on_an_extended_curve_in": "HSE06, DD-r²SCAN, HISS and r²SCAN", "barrier_on_the_curves_eV": {"HSE06": "1.6 to over 2.5, by where the extension begins", "r²SCAN": "over 2.5"}, "Marcus's_barrier_eV": {"HSE06": 1.66, "DD-r²SCAN": 1.76, "HISS": 1.75, "r²SCAN": 2.06}, "emitted_light_eV": {"HSE06": 2.11, "DD-r²SCAN": 2.22, "HISS": 2.31, "r²SCAN": 1.97}, "its_width_at_0_K_eV": {"DD-r²SCAN": 0.39, "HISS": 0.44, "r²SCAN": 0.33}, "absorbed_light_that_frees_the_carrier_eV": {"DD-r²SCAN": 3.61, "HISS": 3.84}, "doubts_on_the_cross_section": "The coupling along the line is very weak, as it is where symmetry forbids it, so other vibrations, or a band just past the edge, may carry the capture. The coupling was taken at a minimum beyond the stretch over which the curves follow one orbital, so it may be another orbital's. An attractive centre often captures much faster through its hydrogen-like states.", "direct_multiphonon_cross_section_at_300_K_cm²": {"DD-r²SCAN": "under 1e-24", "HISS": "under 1e-24", "r²SCAN": "under 1e-24"}, "in_HSE06": {"coupling_eV_per_u½Å": 0.0038, "coupling_taken_at": "Mg_Ga–v_Ga(+2)", "Sommerfeld_factor_at_300_K": 15.0}}, "hole_capture": {"reaction": "Mg_Ga–v_Ga(+1) + h⁺ → Mg_Ga–v_Ga(+2)", "centre": "repulsive", "energy_released_eV": {"HSE06": 0.48, "DD-r²SCAN": 0.79, "HISS": 0.98, "r²SCAN": -0.05}, "barrier_rests_on_an_extended_curve_in": "HSE06 and DD-r²SCAN", "barrier_on_the_curves_eV": {"HSE06": 0.02, "DD-r²SCAN": 0.0, "HISS": 0.02}, "Marcus's_barrier_eV": {"HSE06": 0.01, "DD-r²SCAN": 0.0, "HISS": 0.01, "r²SCAN": 0.15}, "emitted_light_eV": {"DD-r²SCAN": 0.08, "HISS": 0.22}, "absorbed_light_that_frees_the_carrier_eV": {"HSE06": 1.1, "DD-r²SCAN": 1.47, "HISS": 1.75, "r²SCAN": 0.39}, "doubts_on_the_cross_section": "The coupling was taken at a minimum beyond the stretch over which the curves follow one orbital, so it may be another orbital's.", "direct_multiphonon_cross_section_at_300_K_cm²": {"HSE06": 3.1e-18, "DD-r²SCAN": 5.8e-18, "HISS": 4.1e-18, "r²SCAN": 6e-21}, "its_range_among_the_hybrids_in_decades": 0.3, "in_HSE06": {"coupling_eV_per_u½Å": 0.009, "coupling_taken_at": "Mg_Ga–v_Ga(+2)", "Sommerfeld_factor_at_300_K": 0.0056, "coefficient_at_300_K_cm³_per_s": 3.1e-11, "cross_section_cm²": {"150 K": 7e-19, "450 K": 5.6e-18}, "its_activation_energy_near_300_K_eV": 0.04}}, "agreement_between_methods": {"the_level_lies": {"in the gap's lower half": "HSE06, DD-r²SCAN and HISS", "outside the gap": "r²SCAN"}, "the_lower_barrier_on_the_curves_is": {"the hole's": "DD-r²SCAN, HISS and r²SCAN"}, "the_electron's_capture_is": {"inverted": "HSE06, DD-r²SCAN, HISS and r²SCAN"}, "the_hole's_capture_is": {"not inverted": "HSE06 and r²SCAN", "inverted": "DD-r²SCAN and HISS"}, "range_of_λ_among_the_hybrids_as_percent_of_its_mean": 16}, "atoms_in_HSE06": {"orbital_that_takes_the_carrier": "By Löwdin's projections at x = 0.5 and one k-point, which can make like atoms differ, it has 67% on N6 (mostly p) and 6% on N7 (mostly p), and 9% on the half of the atoms that is furthest from the defect.", "bonds_and_near_distances_that_change_most_Å_from_+2_to_+1": ["N7–N6 3.629 → 3.449", "N1–N6 3.414 → 3.254", "N6–N2 3.408 → 3.249", "Ga7–N6 1.938 → 1.872", "N6–Ga8 1.942 → 1.881", "N6–Ga6 1.925 → 1.865", "Ga6–N8 1.945 → 1.983", "Ga8–N12 1.944 → 1.983", "Ga8–N9 1.944 → 1.982"], "shortest_distances_between_a_vacancy's_neighbours_Å": ["N–N 1.24 → 1.23 (3.18 in the perfect crystal)", "N–N 3.41 → 3.25 (3.18 in the perfect crystal)", "N–N 3.41 → 3.25 (3.18 in the perfect crystal)", "N–N 3.41 → 3.43 (3.18 in the perfect crystal)", "N–N 3.41 → 3.43 (3.18 in the perfect crystal)", "N–N 3.63 → 3.45 (3.18 in the perfect crystal)"], "columns": "atom | place at x = 0, in Å from the defect's middle | move to x = 1, in Å | moments at x = 0 and 1, in μB | Bader charges likewise", "nearest_atoms": ["N1 | -0.51 0.21 -0.39 | -0.02 0.01 -0.03 | 0.01 0.00 | -0.61 -0.61", "N2 | 0.10 1.28 -0.40 | -0.02 0.01 -0.03 | 0.01 0.00 | -0.59 -0.58", "Mg1 | -0.68 -2.81 0.56 | 0.01 0.03 0.02 | 0.00 0.00 | 1.68 1.68", "N3 | 0.99 -3.58 -0.17 | 0.00 0.00 0.00 | 0.00 0.00 | -1.82 -1.82", "N4 | -2.36 -3.55 -0.17 | 0.01 0.01 0.01 | 0.00 0.00 | -1.82 -1.82", "N5 | -0.70 -2.61 2.53 | 0.00 0.00 0.02 | 0.00 0.00 | -1.81 -1.82", "Ga1 | 0.88 1.88 -2.26 | 0.00 0.00 0.00 | 0.00 0.00 | 1.66 1.66", "Ga2 | -0.89 2.89 0.55 | 0.01 -0.01 0.01 | 0.00 0.00 | 1.65 1.65", "Ga3 | -0.63 -0.75 -2.28 | 0.00 0.00 0.00 | 0.00 0.00 | 1.65 1.65", "Ga4 | -2.41 0.28 0.56 | 0.01 0.00 0.01 | 0.00 0.00 | 1.64 1.64", "N6 | 0.89 0.14 2.72 | 0.00 -0.01 -0.21 | 0.76 0.04 | -1.22 -1.65", "N7 | 2.71 -0.92 -0.24 | 0.00 0.00 0.00 | 0.77 0.75 | -1.21 -1.22", "Ga5 | 2.81 3.06 0.63 | -0.01 -0.01 0.02 | 0.00 0.00 | 1.61 1.60", "N8 | 2.49 2.90 2.46 | 0.00 0.00 0.01 | 0.00 0.00 | -1.66 -1.66", "N9 | -2.30 0.15 2.46 | 0.00 0.00 0.00 | 0.00 0.00 | -1.67 -1.68", "Ga6 | 0.88 2.02 3.11 | 0.00 -0.12 -0.04 | 0.03 0.00 | 1.71 1.69", "Ga7 | 2.53 -0.82 3.11 | -0.09 0.05 -0.04 | 0.03 0.00 | 1.70 1.69", "Ga8 | -0.75 -0.82 3.14 | 0.10 0.05 -0.04 | 0.03 0.00 | 1.70 1.68", "N10 | 0.89 1.98 5.05 | 0.00 0.00 0.00 | 0.04 0.00 | -1.67 -1.68", "N11 | 2.47 -0.79 5.06 | 0.01 0.00 0.00 | 0.04 0.00 | -1.67 -1.69", "N12 | -0.71 -0.79 5.08 | 0.00 0.00 -0.01 | 0.03 0.00 | -1.67 -1.69"]}, "curves_in_HSE06": {"columns": "x | Q in u½Å | the cell's energy in eV above its own minimum, of Mg_Ga–v_Ga(+2) | of Mg_Ga–v_Ga(+1). Brackets mark a point that the curve leaves out, as one charge's electrons are changing their state there or before it, and a dash one that wasn't obtained.", "points": ["-2.17 | -4.40 | 2.592 | –", "-1.58 | -3.22 | 1.396 | –", "-1.04 | -2.10 | 0.600 | –", "-0.50 | -1.02 | 0.142 | (0.800)", "0.00 | 0.00 | 0.000 | (0.479)", "0.25 | 0.51 | 0.035 | 0.290", "0.50 | 1.02 | 0.137 | 0.133", "0.75 | 1.52 | 0.305 | 0.034", "1.00 | 2.03 | (0.534) | 0.000", "1.51 | 3.07 | (1.057) | 0.144", "2.04 | 4.14 | – | 0.601", "2.59 | 5.26 | – | 1.398", "3.17 | 6.43 | – | 2.598"]}, "host_crystal": {"primitive_cell_Å": ["3.1839 0.0000 0.0000", "-1.5920 2.7574 0.0000", "0.0000 0.0000 5.1846"], "supercell_matrix": [[3, -1, 1], [-2, -3, 2], [1, -2, -2]], "nearest_image_Å": 12.6, "means_over_directions_in_r²SCAN": {"optical_permittivity": 5.43, "static_permittivity": 9.95, "mean_longitudinal_optical_phonon_meV": 91}, "masses_of_one_band_and_valley_in_HSE06": {"electron": {"density_of_states": 0.2, "harmonic_mean": 0.2}, "hole": {"density_of_states": 1.4, "harmonic_mean": 0.51}}}, "notes_on_the_results": {"notes_with_values_in_HSE06_unless_they_name_another_method": ["The search for starts, in HSE06 or r²SCAN, met a state well under its own lowest Mg_Ga–v_Ga(+2), at this charge or another, in which the host had rearranged further or another defect had formed. That state wasn't taken as a start.", "In HSE06 the range of the electron's barrier includes an extension from a point at which two orbitals seem to mix, which tends to be too high.", "In HSE06 the curves leave out one or more points at or between the minima, from where the energy or slope breaks from their trend, so barriers beyond that are less sure.", "In r²SCAN the level lies outside the gap, so one of the two charges would give up its carrier to a band."]}, "run_times": ["HSE06 relaxation and search for lower electronic states in our DFT code, 3 runs (155 atoms): 23 to 32 s each on one H100.", "HSE06 in our DFT code: both charges' relaxations, the points of both curves, and the searches for lower electronic states (155 atoms): 181 s on one H100.", "HSE06 relaxation of the perfect supercell, and band edges in the primitive cell, in our DFT code (156 atoms): 19 s on one H200.", "HSE06 electron–phonon couplings with the band edges in our DFT code (155 atoms): 154 s on one H100.", "DD-r²SCAN in our DFT code: both charges' relaxations, the points of both curves, and the searches for lower electronic states (155 atoms): 222 s on one H100.", "DD-r²SCAN relaxation of the perfect supercell, and band edges in the primitive cell, in our DFT code (156 atoms): 17 s on one H200.", "HISS in our DFT code: both charges' relaxations, the points of both curves, and the searches for lower electronic states (155 atoms): 236 s on one H100.", "HISS relaxation of the perfect supercell, and band edges in the primitive cell, in our DFT code (156 atoms): 28 s on one H200.", "r²SCAN in our DFT code: both charges' relaxations, the points of both curves, and the searches for lower electronic states (155 atoms): 1,191 s on 32 vCPUs (AMD EPYC 9755).", "r²SCAN relaxation of the perfect supercell, and band edges in the primitive cell, in our DFT code (156 atoms): 12 s on one H200."]}